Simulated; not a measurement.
{"formula": "Ba3ScBi3", "space_group": "Cmce", "property": "effective masses", "method": {"name": "r²SCAN+rVV10 without spin–orbit coupling or phonons, as the bare bands' conductivity masses, averaged over each edge's carriers at 300 K", "program": "The DFT code and BoltzTraP2 26.3.1", "known_error": "Without spin–orbit coupling, masses in compounds of Tl, Pb, Bi, Po or At can be far off, and in our tests on two lead chalcogenides were about four times the measured ones or more."}, "notes": ["A carrier's mass is the harmonic mean over directions.", "The distance to the next band is the least at one k-point, among the states within 0.1 eV of the edge.", "Spin–orbit coupling on its heavy atoms can change the masses markedly.", "Coordinates of k are in the reciprocal axes of the conventional cell.", "The remaining notes are on the crystal's structure and ground state.", "The ground state's band edges weren't searched for again with spin–orbit coupling, so its gap with that may be too wide. The ground state's two gaps alone don't show whether spin–orbit coupling has inverted the bands.", "Without spin–orbit coupling, the gap in r²SCAN+rVV10 of a compound of Pb, Bi or Po can be far wider than the real one, as it is in PbTe and Bi₂Te₃.", "With spin–orbit coupling a gap in r²SCAN+rVV10 is usually too narrow, unless the bands are inverted, so it needn't be nearer the real one than the gap without."], "structure": {"cell": {"a": 21.758, "b": 7.482, "c": 14.494}, "sites": [["Ba", "8f", 0, 0.1761, 0.1554], ["Ba", "16g", 0.177, 0.186, 0.8675], ["Sc", "8d", 0.4152, 0, 0], ["Bi", "8f", 0, 0.2226, 0.3973], ["Bi", "16g", 0.1604, 0.2053, 0.6221]], "relaxed_in": "r²SCAN+rVV10", "starting_structure": "a calculated one from the Alexandria database"}, "values": {"electron_mass_mₑ": 2.2, "electron_masses_by_direction_mₑ": {"along b": 1.7, "along c": 2.0, "along a": 3.5}, "electron_density_of_states_mass_mₑ": 2.0, "effective_density_of_conduction_states_at_300_K_per_cm3": 6.9e+19, "conduction_bottom_at": "zone-boundary point k = (1, 0, 0)", "distance_to_the_next_conduction_band_eV": 0.0, "hole_mass_mₑ": 0.87, "hole_masses_by_direction_mₑ": {"along c": 0.45, "along b": 1.1, "along a": 3.2}, "hole_density_of_states_mass_mₑ": 1.0, "effective_density_of_valence_states_at_300_K_per_cm3": 2.6e+19, "valence_top_at": "zone-boundary point k = (1, 0, 0)", "distance_to_the_next_valence_band_eV": 0.09}, "ground_state": {"method": "r²SCAN+rVV10", "program": "dft", "energy_above_hull_meV_per_atom": 8, "magnetic_order": "none"}, "notes_on_the_results": {"notes": ["The remaining notes are on the crystal's structure and ground state.", "The crystal lies 8 meV per atom above another structure of this formula, one built by analogy with a form of Ba₃ScSb₃, in space group P2_1/c."]}, "run_times": {"this_property": ["r²SCAN+rVV10 single point with band energies, 6 runs (28 atoms, 24 k-points): from 36 s (bands at 17 k-points) to 3.8 min (bands at 320 k-points) on 16 vCPUs (Intel Xeon), summing to 12 min.", "BoltzTraP2, band interpolation and Boltzmann transport (28 atoms, 13 bands, 311 irreducible k-points): 7 s on 4 vCPUs (AMD EPYC).", "Together these used 3.2 vCPU-hours."]}}